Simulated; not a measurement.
{"formula": "SrZr(PO4)2", "space_group": "P-1", "property": "infrared spectrum", "method": {"name": "r²SCAN, from the harmonic vibrations at Γ and the Born charges", "program": "dft", "known_error": "In our tests of r²SCAN on 200 measured infrared and Raman lines of 41 crystals, half of the frequencies were within 1.6% and nine in ten within 7%, soft ones worst, but no intensity was compared with a measurement."}, "notes": ["By symmetry, the optical modes are 36Ag, seen in Raman spectra alone; and 33Au, seen in infrared spectra alone.", "Only a few kinds of bond are examined in naming a mode's motion, so it may also stretch others.", "The lines are at their harmonic, transverse frequencies. Stability away from Γ wasn't calculated. Intensities are areas, averaged over directions and for a mole of the formula as it's written. A relative one has the largest as 100, and is null where symmetry forbids the line. Only the main shares of the kinetic energy are given.", "The remaining notes are on the crystal's structure and ground state.", "The gap in r²SCAN is typically 20 to 30% too narrow, by our tests."], "caution": "Some of these results are doubtful; see the notes after them.", "structure": {"cell": {"a": 5.143, "b": 7.753, "c": 7.911, "alpha": 92.6, "beta": 95.97, "gamma": 90.35}, "sites": [["Sr", "2i", 0.1988, 0.0241, 0.2705], ["Zr", "2i", 0.1614, 0.5268, 0.2224], ["P", "2i", 0.2847, 0.2492, 0.872], ["P", "2i", 0.2995, 0.7098, 0.6251], ["O", "2i", 0.0617, 0.6858, 0.7281], ["O", "2i", 0.0878, 0.2574, 0.7091], ["O", "2i", 0.192, 0.4175, 0.9663], ["O", "2i", 0.2387, 0.0872, 0.961], ["O", "2i", 0.2697, 0.5803, 0.4732], ["O", "2i", 0.3105, 0.8971, 0.5778], ["O", "2i", 0.4301, 0.7266, 0.1679], ["O", "2i", 0.4518, 0.3335, 0.2594]], "relaxed_in": "r²SCAN", "starting_structure": "a calculated one from the Materials Project"}, "values": {"infrared_active_lines": 33, "strongest_line_cm-1": 966, "its_intensity_km_per_mol": 1509, "total_intensity_km_per_mol": 10448, "highest_polar_longitudinal_frequency_cm-1": 1218, "lines": [{"frequency_cm-1": 60, "symmetry": "Ag", "relative_intensity": null, "raman_active": true, "kinetic_energy": "Sr 54%, O 32%"}, {"frequency_cm-1": 79, "symmetry": "Ag", "relative_intensity": null, "raman_active": true, "kinetic_energy": "Sr 51%, Zr 22%, O 21%"}, {"frequency_cm-1": 88, "symmetry": "Au", "relative_intensity": 3, "raman_active": false, "kinetic_energy": "Sr 63%, O 22%"}, {"frequency_cm-1": 96, "symmetry": "Au", "relative_intensity": 3, "raman_active": false, "kinetic_energy": "Sr 71%"}, {"frequency_cm-1": 113, "symmetry": "Ag", "relative_intensity": null, "raman_active": true, "kinetic_energy": "Sr 47%, O 33%"}, {"frequency_cm-1": 116, "symmetry": "Ag", "relative_intensity": null, "raman_active": true, "kinetic_energy": "O 48%, Sr 40%"}, {"frequency_cm-1": 123, "symmetry": "Au", "relative_intensity": 3, "raman_active": false, "kinetic_energy": "O 80%", "motion": "turns PO₄ groups"}, {"frequency_cm-1": 127, "symmetry": "Ag", "relative_intensity": null, "raman_active": true, "kinetic_energy": "O 55%, Sr 22%, Zr 16%"}, {"frequency_cm-1": 140, "symmetry": "Au", "relative_intensity": 3, "raman_active": false, "kinetic_energy": "O 80%", "motion": "turns PO₄ groups"}, {"frequency_cm-1": 141, "symmetry": "Ag", "relative_intensity": null, "raman_active": true, "kinetic_energy": "O 62%, Sr 19%"}, {"frequency_cm-1": 150, "symmetry": "Ag", "relative_intensity": null, "raman_active": true, "kinetic_energy": "O 63%, Sr 20%"}, {"frequency_cm-1": 157, "symmetry": "Au", "relative_intensity": 2, "raman_active": false, "kinetic_energy": "O 70%, P 19%"}, {"frequency_cm-1": 158, "symmetry": "Ag", "relative_intensity": null, "raman_active": true, "kinetic_energy": "O 50%, Sr 29%"}, {"frequency_cm-1": 166, "symmetry": "Au", "relative_intensity": 13, "raman_active": false, "kinetic_energy": "O 44%, Sr 44%"}, {"frequency_cm-1": 187, "symmetry": "Ag", "relative_intensity": null, "raman_active": true, "kinetic_energy": "O 48%, Zr 23%, P 22%", "motion": "shifts PO₄ groups"}, {"frequency_cm-1": 189, "symmetry": "Au", "relative_intensity": 0, "raman_active": false, "kinetic_energy": "O 80%, P 18%", "motion": "shifts PO₄ groups"}, {"frequency_cm-1": 196, "symmetry": "Au", "relative_intensity": 5, "raman_active": false, "kinetic_energy": "O 76%", "motion": "turns PO₄ groups"}, {"frequency_cm-1": 199, "symmetry": "Ag", "relative_intensity": null, "raman_active": true, "kinetic_energy": "O 79%, P 16%"}, {"frequency_cm-1": 208, "symmetry": "Ag", "relative_intensity": null, "raman_active": true, "kinetic_energy": "O 71%, P 16%"}, {"frequency_cm-1": 225, "symmetry": "Au", "relative_intensity": 7, "raman_active": false, "kinetic_energy": "O 86%", "motion": "turns PO₄ groups"}, {"frequency_cm-1": 229, "symmetry": "Ag", "relative_intensity": null, "raman_active": true, "kinetic_energy": "O 51%, Zr 32%, P 16%"}, {"frequency_cm-1": 230, "symmetry": "Au", "relative_intensity": 30, "raman_active": false, "kinetic_energy": "O 61%, Zr 32%"}, {"frequency_cm-1": 242, "symmetry": "Ag", "relative_intensity": null, "raman_active": true, "kinetic_energy": "O 60%, Zr 33%"}, {"frequency_cm-1": 248, "symmetry": "Au", "relative_intensity": 21, "raman_active": false, "kinetic_energy": "O 61%, Zr 19%, P 18%"}, {"frequency_cm-1": 259, "symmetry": "Ag", "relative_intensity": null, "raman_active": true, "kinetic_energy": "O 57%, Zr 33%"}, {"frequency_cm-1": 282, "symmetry": "Au", "relative_intensity": 20, "raman_active": false, "kinetic_energy": "O 63%, Zr 24%"}, {"frequency_cm-1": 283, "symmetry": "Au", "relative_intensity": 13, "raman_active": false, "kinetic_energy": "O 69%, Zr 24%", "motion": "stretches Zr–O"}, {"frequency_cm-1": 285, "symmetry": "Ag", "relative_intensity": null, "raman_active": true, "kinetic_energy": "O 79%", "motion": "turns PO₄ groups"}, {"frequency_cm-1": 291, "symmetry": "Ag", "relative_intensity": null, "raman_active": true, "kinetic_energy": "O 78%"}, {"frequency_cm-1": 301, "symmetry": "Au", "relative_intensity": 11, "raman_active": false, "kinetic_energy": "O 75%"}, {"frequency_cm-1": 315, "symmetry": "Ag", "relative_intensity": null, "raman_active": true, "kinetic_energy": "O 62%, Zr 26%"}, {"frequency_cm-1": 342, "symmetry": "Ag", "relative_intensity": null, "raman_active": true, "kinetic_energy": "O 74%, Zr 16%"}, {"frequency_cm-1": 358, "symmetry": "Au", "relative_intensity": 22, "raman_active": false, "kinetic_energy": "O 48%, Zr 44%", "motion": "stretches Zr–O"}, {"frequency_cm-1": 385, "symmetry": "Au", "relative_intensity": 1, "raman_active": false, "kinetic_energy": "O 94%", "motion": "bends PO₄ groups"}, {"frequency_cm-1": 390, "symmetry": "Ag", "relative_intensity": null, "raman_active": true, "kinetic_energy": "O 97%", "motion": "bends PO₄ groups"}, {"frequency_cm-1": 401, "symmetry": "Au", "relative_intensity": 3, "raman_active": false, "kinetic_energy": "O 97%", "motion": "bends PO₄ groups"}, {"frequency_cm-1": 416, "symmetry": "Ag", "relative_intensity": null, "raman_active": true, "kinetic_energy": "O 95%", "motion": "bends PO₄ groups"}, {"frequency_cm-1": 432, "symmetry": "Au", "relative_intensity": 12, "raman_active": false, "kinetic_energy": "O 97%", "motion": "bends PO₄ groups"}, {"frequency_cm-1": 473, "symmetry": "Ag", "relative_intensity": null, "raman_active": true, "kinetic_energy": "O 97%", "motion": "bends PO₄ groups"}, {"frequency_cm-1": 475, "symmetry": "Au", "relative_intensity": 6, "raman_active": false, "kinetic_energy": "O 93%", "motion": "bends PO₄ groups"}, {"frequency_cm-1": 491, "symmetry": "Ag", "relative_intensity": null, "raman_active": true, "kinetic_energy": "O 95%", "motion": "bends PO₄ groups"}, {"frequency_cm-1": 529, "symmetry": "Au", "relative_intensity": 19, "raman_active": false, "kinetic_energy": "O 71%, P 29%", "motion": "bends PO₄ groups"}, {"frequency_cm-1": 538, "symmetry": "Ag", "relative_intensity": null, "raman_active": true, "kinetic_energy": "O 74%, P 24%", "motion": "bends PO₄ groups"}, {"frequency_cm-1": 545, "symmetry": "Ag", "relative_intensity": null, "raman_active": true, "kinetic_energy": "O 72%, P 28%", "motion": "bends PO₄ groups"}, {"frequency_cm-1": 555, "symmetry": "Au", "relative_intensity": 1, "raman_active": false, "kinetic_energy": "O 75%, P 25%", "motion": "bends PO₄ groups"}, {"frequency_cm-1": 561, "symmetry": "Au", "relative_intensity": 11, "raman_active": false, "kinetic_energy": "O 76%, P 23%", "motion": "bends PO₄ groups"}, {"frequency_cm-1": 577, "symmetry": "Ag", "relative_intensity": null, "raman_active": true, "kinetic_energy": "O 72%, P 28%", "motion": "bends PO₄ groups"}, {"frequency_cm-1": 579, "symmetry": "Au", "relative_intensity": 2, "raman_active": false, "kinetic_energy": "O 67%, P 31%", "motion": "bends PO₄ groups"}, {"frequency_cm-1": 583, "symmetry": "Ag", "relative_intensity": null, "raman_active": true, "kinetic_energy": "O 70%, P 27%", "motion": "bends PO₄ groups"}, {"frequency_cm-1": 631, "symmetry": "Au", "relative_intensity": 25, "raman_active": false, "kinetic_energy": "O 68%, P 29%", "motion": "bends PO₄ groups"}, {"frequency_cm-1": 646, "symmetry": "Ag", "relative_intensity": null, "raman_active": true, "kinetic_energy": "O 69%, P 24%", "motion": "bends PO₄ groups"}, {"frequency_cm-1": 653, "symmetry": "Ag", "relative_intensity": null, "raman_active": true, "kinetic_energy": "O 77%, P 23%", "motion": "bends PO₄ groups"}, {"frequency_cm-1": 653, "symmetry": "Au", "relative_intensity": 7, "raman_active": false, "kinetic_energy": "O 69%, P 30%", "motion": "bends PO₄ groups"}, {"frequency_cm-1": 920, "symmetry": "Au", "relative_intensity": 84, "raman_active": false, "kinetic_energy": "O 66%, P 34%", "motion": "stretches P–O antisymmetrically"}, {"frequency_cm-1": 951, "symmetry": "Ag", "relative_intensity": null, "raman_active": true, "kinetic_energy": "O 67%, P 33%", "motion": "stretches P–O antisymmetrically"}, {"frequency_cm-1": 954, "symmetry": "Au", "relative_intensity": 42, "raman_active": false, "kinetic_energy": "O 90%", "motion": "stretches P–O"}, {"frequency_cm-1": 959, "symmetry": "Ag", "relative_intensity": null, "raman_active": true, "kinetic_energy": "O 78%, P 22%", "motion": "stretches P–O"}, {"frequency_cm-1": 966, "symmetry": "Au", "relative_intensity": 100, "raman_active": false, "kinetic_energy": "O 66%, P 34%", "motion": "stretches P–O antisymmetrically"}, {"frequency_cm-1": 975, "symmetry": "Ag", "relative_intensity": null, "raman_active": true, "kinetic_energy": "O 79%, P 21%", "motion": "stretches P–O"}, {"frequency_cm-1": 996, "symmetry": "Ag", "relative_intensity": null, "raman_active": true, "kinetic_energy": "O 61%, P 39%", "motion": "stretches P–O antisymmetrically"}, {"frequency_cm-1": 1000, "symmetry": "Au", "relative_intensity": 31, "raman_active": false, "kinetic_energy": "O 59%, P 41%", "motion": "stretches P–O antisymmetrically"}, {"frequency_cm-1": 1017, "symmetry": "Au", "relative_intensity": 14, "raman_active": false, "kinetic_energy": "O 96%", "motion": "stretches P–O symmetrically"}, {"frequency_cm-1": 1023, "symmetry": "Ag", "relative_intensity": null, "raman_active": true, "kinetic_energy": "O 77%, P 23%", "motion": "stretches P–O"}, {"frequency_cm-1": 1037, "symmetry": "Ag", "relative_intensity": null, "raman_active": true, "kinetic_energy": "O 81%, P 19%", "motion": "stretches P–O"}, {"frequency_cm-1": 1089, "symmetry": "Au", "relative_intensity": 83, "raman_active": false, "kinetic_energy": "O 58%, P 42%", "motion": "stretches P–O antisymmetrically"}, {"frequency_cm-1": 1112, "symmetry": "Au", "relative_intensity": 61, "raman_active": false, "kinetic_energy": "O 66%, P 34%", "motion": "stretches P–O antisymmetrically"}, {"frequency_cm-1": 1142, "symmetry": "Ag", "relative_intensity": null, "raman_active": true, "kinetic_energy": "O 58%, P 42%", "motion": "stretches P–O antisymmetrically"}, {"frequency_cm-1": 1166, "symmetry": "Au", "relative_intensity": 34, "raman_active": false, "kinetic_energy": "O 59%, P 41%", "motion": "stretches P–O antisymmetrically"}, {"frequency_cm-1": 1207, "symmetry": "Ag", "relative_intensity": null, "raman_active": true, "kinetic_energy": "O 58%, P 42%", "motion": "stretches P–O antisymmetrically"}]}, "ground_state": {"method": "r²SCAN", "program": "dft", "energy_above_hull_meV_per_atom": 5, "magnetic_order": "none"}, "notes_on_the_results": {"notes": ["The second strongest line, at 920 cm⁻¹, is 84% as strong as the strongest, so a small error could make them change places.", "The Born charges, as means over directions and each element's atoms, are 2.60 for Sr, 5.10 for Zr, 3.78 for P and −1.91 for O. A line's dipole needn't follow from the mean Born charges, since their principal values run from 2.93 to 4.35 for P and from −3.84 to −0.97 for O."]}, "run_times": {"this_property": ["r²SCAN DFPT Γ-point phonons, permittivity and Born charges with their ground state (24 atoms, 36 k-points, further k-points of its own for the field's response): 63 s on 16 vCPUs (AMD EPYC)."]}}